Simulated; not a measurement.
{"material": "amorphous Al₀.₅Ga₀.₅O₁.₀₉N₀.₂₇ on 4H-SiC", "family": "amorphous insulators on GaN and silicon carbide", "design": {"channel": "4H-SiC", "host": "Al", "guest": "Ga", "share": 0.5, "nitrogen": 0.2}, "what": "one cell of amorphous Al₀.₅Ga₀.₅O₁.₀₉N₀.₂₇", "formula": "Al27Ga27N14O60", "method": "Quenched from the melt with the learned potential PET-MAD, which also gave the vibrations, and relaxed with its cell in r²SCAN (our DFT code). The gap with vibrations is from one snapshot, so its difference from the gap at rest is noisy. A gap is at Γ. It passes over one filled level for every 20 anions, and up to as many empty ones that are spread over fewer than ten atoms. The optical permittivity is from r²SCAN in VASP.", "check_against_measurements": {"summary": "Barriers for holes were compared with 18 photoemission values from three groups, mostly of simple oxides on GaN. A change of insulator within one group's values was 0.63 eV off, against 1.03 eV for predicting no change, but among the metal oxides alone it was hardly better than predicting no change. Barriers for electrons failed the same check (1.6 eV off, no better than no change), and oxynitrides, the interface's own dipole and the other properties are unchecked.", "properties": {"barrier for holes": {"bar": "missed, with an error in a change of 0.63 eV, where 0.5 was allowed and predicting no change gives 1.03", "least_change_taken_as_resolved": "0.65 eV"}}, "failed": {"barrier for electrons": "an error in a change of 1.63 eV, against a bar of 0.50 and 1.60 for predicting no change"}}, "known_limit": "Against 12 measured cases on GaN and SiC, ten of this method's conduction edges were within about 0.8 eV, as often high as low. MgO's was about 3 eV too low, and that of an oxide of Al and Ti 1.5 eV too high. So a change in the barrier for electrons between insulators was no better than predicting none.", "caveats": ["By our own rule, a cell is partly crystallised if its cations' strongest Bragg peak is over half a perfect crystal's. Glassy ones have 0.15 to 0.4 of it, and some lie between.", "The hybrid's gaps of these glasses can miss those of real films by about 2 eV either way. Silica's is 9.9 eV against a measured 8.9 (Afanas'ev and Stesmans, 2000), and MgO's barriers on GaN are 2.3 eV for holes and 0.1 for electrons, against a measured 1.2 and 2.8 (Supardan and colleagues, 2019)."], "quench_ps": 13.8, "partly_crystallised": false, "density_g_cm3": 3.826, "optical_permittivity_zz": 3.225, "gap_ev": {"r2scan": 2.606, "hse06": 3.567, "dielectric_dependent_pbe0": 4.838, "dielectric_dependent_pbe0_with_vibrations": 4.635}, "cations": {"Al": {"anions_around": 4.37, "median_bond_angstrom": 1.818}, "Ga": {"anions_around": 4.037, "median_bond_angstrom": 1.893}}, "largest_force_left_ev_angstrom": 0.063, "structure_from_learned_potential": {"lattice_angstrom": [[11.817, 0.0, 0.0], [0.0, 11.817, 0.0], [0.0, 0.0, 11.817]], "sites_fractional": [["Ga", 0.438, 0.2493, 0.5625], ["O", 0.2958, 0.2667, 0.3556], ["N", 0.5166, 0.2898, 0.7175], ["Ga", 0.0967, 0.9826, 0.9178], ["O", 0.8082, 0.8012, 0.2822], ["Ga", 0.5891, 0.4169, 0.2149], ["O", 0.1267, 0.49, 0.7042], ["Ga", 0.2175, 0.8014, 0.3852], ["N", 0.601, 0.6941, 0.3837], ["O", 0.6403, 0.7915, 0.1404], ["O", 0.8574, 0.4644, 0.9661], ["N", 0.6909, 0.9659, 0.3628], ["O", 0.5542, 0.7012, 0.7351], ["O", 0.0833, 0.8473, 0.4559], ["O", 0.1789, 0.6984, 0.1068], ["O", 0.5995, 0.1976, 0.976], ["O", 0.1709, 0.4629, 0.4473], ["Al", 0.8052, 0.0775, 0.3228], ["Ga", 0.2838, 0.1663, 0.8567], ["Ga", 0.6255, 0.3955, 0.6631], ["Ga", 0.6297, 0.2457, 0.8289], ["Al", 0.9335, 0.2856, 0.423], ["O", 0.9878, 0.8328, 0.1449], ["Ga", 0.4146, 0.3877, 0.8138], ["Al", 0.2815, 0.9017, 0.7761], ["Al", 0.0416, 0.5316, 0.3962], ["Ga", 0.4242, 0.7041, 0.401], ["Ga", 0.3933, 0.9064, 0.2415], ["Al", 0.9114, 0.7151, 0.2259], ["O", 0.1852, 0.2917, 0.1499], ["Ga", 0.5977, 0.5375, 0.4239], ["Al", 0.8573, 0.7498, 0.6802], ["Al", 0.1998, 0.3163, 0.466], ["Al", 0.9908, 0.5221, 0.671], ["N", 0.3538, 0.0242, 0.828], ["N", 0.3377, 0.1498, 0.0317], ["Ga", 0.7173, 0.8067, 0.4179], ["N", 0.5571, 0.2058, 0.4363], ["Al", 0.3191, 0.5179, 0.4697], ["O", 0.7632, 0.1738, 0.7851], ["O", 0.9333, 0.234, 0.5611], ["O", 0.8296, 0.0293, 0.1736], ["Ga", 0.316, 0.1101, 0.3793], ["O", 0.8267, 0.1885, 0.0017], ["Al", 0.6878, 0.2912, 0.4339], ["Ga", 0.222, 0.5975, 0.2231], ["N", 0.5806, 0.56, 0.134], ["Ga", 0.2213, 0.3731, 0.6837], ["Al", 0.9525, 0.9814, 0.1078], ["Al", 0.7367, 0.5464, 0.0534], ["O", 0.0724, 0.2742, 0.3721], ["N", 0.2085, 0.8963, 0.0021], ["O", 0.5273, 0.9483, 0.5566], ["Ga", 0.3486, 0.9953, 0.9846], ["Ga", 0.441, 0.5224, 0.0619], ["Al", 0.6677, 0.7316, 0.8326], ["O", 0.4472, 0.5128, 0.3758], ["Al", 0.7003, 0.1224, 0.0717], ["Al", 0.3812, 0.9522, 0.5501], ["O", 0.1519, 0.2518, 0.5959], ["O", 0.3209, 0.4884, 0.1614], ["O", 0.7297, 0.3201, 0.5757], ["O", 0.4357, 0.9109, 0.0816], ["O", 0.2355, 0.8737, 0.2453], ["Ga", 0.718, 0.9115, 0.2075], ["O", 0.3238, 0.769, 0.8302], ["O", 0.9895, 0.6738, 0.3459], ["O", 0.8345, 0.5882, 0.1756], ["O", 0.9954, 0.5855, 0.5334], ["Al", 0.5296, 0.1786, 0.2777], ["Al", 0.4487, 0.6863, 0.8502], ["Ga", 0.1045, 0.8923, 0.6329], ["O", 0.9727, 0.1648, 0.7663], ["O", 0.0865, 0.0367, 0.1353], ["O", 0.9974, 0.7828, 0.6388], ["O", 0.3589, 0.1054, 0.5344], ["Ga", 0.4611, 0.2495, 0.0398], ["O", 0.8791, 0.6105, 0.7362], ["O", 0.9341, 0.0351, 0.3719], ["Al", 0.5696, 0.8695, 0.0347], ["O", 0.0559, 0.0293, 0.5791], ["Ga", 0.3248, 0.3427, 0.2222], ["O", 0.4312, 0.5414, 0.7778], ["O", 0.9402, 0.0003, 0.953], ["Ga", 0.2661, 0.7451, 0.9816], ["O", 0.7691, 0.8143, 0.7731], ["O", 0.919, 0.4334, 0.3795], ["O", 0.1354, 0.1337, 0.928], ["Ga", 0.5637, 0.034, 0.4362], ["N", 0.334, 0.3761, 0.5568], ["Al", 0.824, 0.448, 0.2575], ["O", 0.6653, 0.9803, 0.0487], ["N", 0.2776, 0.3146, 0.8182], ["Al", 0.5712, 0.6899, 0.2242], ["O", 0.2681, 0.8917, 0.6277], ["O", 0.6611, 0.156, 0.2109], ["Al", 0.9734, 0.7313, 0.4904], ["O", 0.9006, 0.4096, 0.7294], ["O", 0.5965, 0.5236, 0.5838], ["N", 0.4776, 0.3007, 0.1926], ["O", 0.1289, 0.9139, 0.7853], ["O", 0.3881, 0.6351, 0.55], ["N", 0.2623, 0.651, 0.3674], ["O", 0.0928, 0.5054, 0.2473], ["O", 0.385, 0.642, 0.9825], ["O", 0.8067, 0.2214, 0.3726], ["Al", 0.042, 0.1641, 0.6358], ["Al", 0.0586, 0.0025, 0.4296], ["O", 0.5564, 0.7823, 0.9201], ["Ga", 0.1825, 0.1515, 0.08], ["Al", 0.8118, 0.5013, 0.8263], ["O", 0.8241, 0.7607, 0.5254], ["Al", 0.4871, 0.6007, 0.651], ["O", 0.72, 0.611, 0.9122], ["N", 0.6837, 0.4254, 0.3462], ["O", 0.3604, 0.8592, 0.4291], ["Ga", 0.8507, 0.3346, 0.0456], ["O", 0.6931, 0.4028, 0.8052], ["O", 0.1832, 0.0453, 0.3765], ["Ga", 0.8439, 0.2734, 0.6837], ["N", 0.4436, 0.0474, 0.3022], ["Ga", 0.0705, 0.3522, 0.2335], ["Al", 0.1412, 0.8525, 0.1358], ["O", 0.4384, 0.7549, 0.242], ["O", 0.9246, 0.3444, 0.181], ["Al", 0.882, 0.1209, 0.8737], ["O", 0.7288, 0.4012, 0.1254], ["O", 0.4607, 0.3936, 0.969]]}, "structure_after_r2scan": {"lattice_angstrom": [[11.878, -0.217, 0.165], [-0.217, 11.464, 0.176], [0.165, 0.176, 12.016]], "sites_fractional": [["Ga", 0.4309, 0.2511, 0.567], ["O", 0.2983, 0.2667, 0.3666], ["N", 0.5082, 0.2929, 0.717], ["Ga", 0.0912, 0.9864, 0.9175], ["O", 0.8066, 0.7861, 0.2902], ["Ga", 0.5954, 0.4205, 0.2146], ["O", 0.124, 0.4981, 0.7043], ["Ga", 0.2151, 0.8155, 0.3774], ["N", 0.5924, 0.699, 0.3784], ["O", 0.6447, 0.8169, 0.1366], ["O", 0.8558, 0.4644, 0.9642], ["N", 0.6988, 0.962, 0.377], ["O", 0.5626, 0.7109, 0.7327], ["O", 0.0694, 0.8469, 0.436], ["O", 0.1834, 0.6992, 0.1109], ["O", 0.5892, 0.2093, 0.9714], ["O", 0.1695, 0.4623, 0.4537], ["Al", 0.8111, 0.0755, 0.3293], ["Ga", 0.2777, 0.1766, 0.8615], ["Ga", 0.6215, 0.4022, 0.6599], ["Ga", 0.6191, 0.2432, 0.8223], ["Al", 0.9346, 0.2513, 0.4222], ["O", 0.9905, 0.8239, 0.1488], ["Ga", 0.4114, 0.3963, 0.816], ["Al", 0.276, 0.9072, 0.78], ["Al", 0.039, 0.5186, 0.3985], ["Ga", 0.4206, 0.7186, 0.398], ["Ga", 0.4021, 0.9161, 0.2204], ["Al", 0.9136, 0.7069, 0.2292], ["O", 0.1942, 0.2857, 0.1635], ["Ga", 0.5849, 0.5362, 0.4194], ["Al", 0.8608, 0.7478, 0.676], ["Al", 0.1969, 0.3121, 0.4751], ["Al", 0.9879, 0.5165, 0.6709], ["N", 0.3487, 0.0376, 0.8218], ["N", 0.3353, 0.1535, 0.0276], ["Ga", 0.7169, 0.7957, 0.4268], ["N", 0.5567, 0.2042, 0.4326], ["Al", 0.316, 0.5207, 0.4711], ["O", 0.7513, 0.168, 0.7859], ["O", 0.9209, 0.2189, 0.567], ["O", 0.8392, 0.0175, 0.1911], ["Ga", 0.322, 0.1066, 0.3815], ["O", 0.8235, 0.1888, 0.9973], ["Al", 0.686, 0.2955, 0.436], ["Ga", 0.2274, 0.6004, 0.2278], ["N", 0.5893, 0.5671, 0.1318], ["Ga", 0.2151, 0.3777, 0.688], ["Al", 0.9523, 0.9722, 0.1108], ["Al", 0.7447, 0.5451, 0.0523], ["O", 0.0785, 0.267, 0.3817], ["N", 0.2103, 0.8985, 0.9957], ["O", 0.5217, 0.9432, 0.5598], ["Ga", 0.3518, 0.9998, 0.9756], ["Ga", 0.4476, 0.5309, 0.0635], ["Al", 0.6746, 0.7351, 0.8304], ["O", 0.4387, 0.5003, 0.3751], ["Al", 0.688, 0.1305, 0.0516], ["Al", 0.3771, 0.9493, 0.5541], ["O", 0.1393, 0.2513, 0.6079], ["O", 0.3285, 0.4943, 0.1667], ["O", 0.7239, 0.3236, 0.5752], ["O", 0.456, 0.9326, 0.0673], ["O", 0.2462, 0.8809, 0.2334], ["Ga", 0.7244, 0.9065, 0.229], ["O", 0.329, 0.7758, 0.8312], ["O", 0.9852, 0.6604, 0.3464], ["O", 0.8415, 0.5822, 0.1723], ["O", 0.9881, 0.5721, 0.5317], ["Al", 0.5358, 0.1768, 0.2735], ["Al", 0.4529, 0.6951, 0.8482], ["Ga", 0.1043, 0.8898, 0.6414], ["O", 0.9622, 0.1299, 0.7741], ["O", 0.0885, 0.0263, 0.1389], ["O", 0.0024, 0.7728, 0.6304], ["O", 0.3551, 0.104, 0.5364], ["Ga", 0.4563, 0.2585, 0.042], ["O", 0.8772, 0.6056, 0.7335], ["O", 0.9443, 0.0785, 0.3845], ["Al", 0.5889, 0.8888, 0.017], ["O", 0.0537, 0.0234, 0.578], ["Ga", 0.3336, 0.3486, 0.2366], ["O", 0.4287, 0.5524, 0.774], ["O", 0.9372, 0.9893, 0.9637], ["Ga", 0.2664, 0.7438, 0.9813], ["O", 0.7803, 0.82, 0.7676], ["O", 0.9207, 0.4129, 0.3763], ["O", 0.1313, 0.1406, 0.9364], ["Ga", 0.5666, 0.0319, 0.4399], ["N", 0.3272, 0.376, 0.5618], ["Al", 0.8288, 0.4379, 0.2586], ["O", 0.6911, 0.9977, 0.9869], ["N", 0.2695, 0.3297, 0.8242], ["Al", 0.5744, 0.6995, 0.2184], ["O", 0.263, 0.8882, 0.6348], ["O", 0.6531, 0.1354, 0.1924], ["Al", 0.9731, 0.7223, 0.4848], ["O", 0.8998, 0.398, 0.7356], ["O", 0.5922, 0.5318, 0.578], ["N", 0.4807, 0.3023, 0.1924], ["O", 0.1231, 0.9123, 0.7903], ["O", 0.3923, 0.6394, 0.5454], ["N", 0.2643, 0.659, 0.3673], ["O", 0.1002, 0.5002, 0.2542], ["O", 0.3889, 0.6477, 0.9819], ["O", 0.7952, 0.2203, 0.3698], ["Al", 0.0282, 0.1539, 0.6453], ["Al", 0.0587, 0.0054, 0.4314], ["O", 0.5657, 0.7855, 0.9185], ["Ga", 0.1845, 0.1513, 0.0833], ["Al", 0.8095, 0.4972, 0.8273], ["O", 0.8253, 0.7542, 0.5271], ["Al", 0.489, 0.6138, 0.6473], ["O", 0.7234, 0.6118, 0.9118], ["N", 0.6828, 0.4315, 0.3456], ["O", 0.3537, 0.8639, 0.4348], ["Ga", 0.8597, 0.3322, 0.0482], ["O", 0.6869, 0.4059, 0.7987], ["O", 0.19, 0.032, 0.3793], ["Ga", 0.8301, 0.2693, 0.6805], ["N", 0.4471, 0.045, 0.3039], ["Ga", 0.0751, 0.3437, 0.2401], ["Al", 0.1447, 0.8583, 0.1338], ["O", 0.4433, 0.7628, 0.2349], ["O", 0.9329, 0.3363, 0.1791], ["Al", 0.8596, 0.0984, 0.8784], ["O", 0.7343, 0.3939, 0.1301], ["O", 0.459, 0.4049, 0.9678]]}, "run_times": ["r²SCAN and HSE06 on the channel's crystal in our DFT code (8 atoms): 8 s on 16 vCPUs (Intel Xeon).", "melt, quench and vibrations of the glass with PET-MAD, 6 runs (128 atoms): 2,276 to 3,330 s each on 4 vCPUs (AMD EPYC).", "r²SCAN relaxation of the glass in our DFT code, 6 runs (128 atoms): 139 to 602 s each on 16 vCPUs (AMD EPYC, Intel Xeon).", "levels of the glass in our DFT code, once with HSE06 and twice with dielectric-dependent PBE0, 6 runs (128 atoms): 248 to 465 s each on 16 vCPUs (AMD EPYC, Intel Xeon).", "melt and quench of the insulator on the channel with PET-MAD, 10 runs (297 atoms): 1,464 to 3,398 s each on 16 vCPUs (AMD EPYC).", "r²SCAN relaxation of the stack in our DFT code, 10 runs (393 atoms): 139 to 322 s each on 16 vCPUs (AMD EPYC, Intel Xeon)."]}